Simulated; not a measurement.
{"formula": "AgPd(SO4)2", "space_group": "P-1", "property": "altermagnetism and spin splitting", "method": {"name": "r²SCAN", "program": "dft", "known_error": "Its classing of a given order agreed with a second analysis for all 137 antiferromagnets in our tests, so it is as sure as the calculated order and structure."}, "notes": ["These values belong to the calculated collinear order, which may well not be the real one, and another order would have others.", "The remaining notes are on the crystal's structure and ground state.", "r²SCAN can choose the wrong magnetic order, or give one to a crystal that really has none."], "caution": "The crystal's structure or ground state is in some doubt; see the notes after the results.", "values": {"is_altermagnet": false, "largest_spin_moment_within_a_sphere_μB": 0.61}, "structure": {"cell": {"a": 4.663, "b": 4.756, "c": 7.794, "alpha": 75.55, "beta": 73, "gamma": 60.92}, "sites": [["Ag", "1a", 0, 0, 0], ["Pd", "1h", 0.5, 0.5, 0.5], ["S", "2i", 0.2344, 0.2517, 0.259], ["O", "2i", 0.0894, 0.4709, 0.6693], ["O", "2i", 0.2119, 0.9429, 0.318], ["O", "2i", 0.3078, 0.3185, 0.0626], ["O", "2i", 0.4873, 0.766, 0.671]], "relaxed_in": "r²SCAN", "starting_structure": "a calculated one from the Alexandria database"}, "ground_state": {"method": "r²SCAN", "program": "dft", "energy_above_hull_meV_per_atom": 18, "magnetic_order": "antiferromagnetic"}, "notes_on_the_results": {"notes": ["In the calculated order, spins are opposed in all of the Pd–Pd pairs at 4.66 Å and in all at 4.76 Å. The real crystal's pattern can be another.", "It isn't an altermagnet, since a translation takes one spin's atoms to the other's, which makes the two spins' bands the same at every k-point. None of the orders that were searched is one.", "The remaining notes are on the crystal's structure and ground state.", "The crystal's relaxation began in space group R-3 with 12 atoms in the primitive cell, and didn't keep that symmetry.", "Without a U, the gap in r²SCAN of a compound with moments on an open d shell can be several times too narrow."]}}